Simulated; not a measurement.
{"formula": "Mo5Si3", "space_group": "I4/mcm", "property": "optical response and colour of a metal", "method": {"name": "r²SCAN", "program": "dft", "known_error": "In our tests on 21 metals, its reflectance near 633 nm missed the measured one by 4 percentage points in the median, but by 19 to 28 in copper, TiN and AuAl₂, and in an earlier test by 38 in VN."}, "notes": ["The spectrum is that of independent particles, without local fields or spin–orbit coupling. The free electrons' damping isn't calculated, but taken as 0.1 eV. The transitions between bands are smeared by 0.1 eV, and their lifetimes, which would smooth peaks and dips, are left out.", "A reflectance is a flat surface's at normal incidence, and the colour is that of its mirror reflection in daylight. They and ε are means over polarisations. The film is free-standing and has that mean ε, and the sunlight is AM1.5G. The sphere is far smaller than the wavelength, and a value for a range is a mean over photon energy. The dip is the lowest clear local minimum from 390 to 750 nm, and its place is only rough.", "The lowest plasmon is taken as the first energy at which ε₁ rises through zero with an ε₂ under 2, or under 5 if that zero is sharp. The strongest peak of energy loss can lie far higher. Over 8 eV ε₁ often grazes zero, so the plasmon can be many eV wide, and another zero could have counted. Its energy hasn't been tested against measurement."], "structure": {"cell": {"a": 9.644, "c": 4.891}, "sites": [["Mo", "4b", 0, 0.5, 0.25], ["Mo", "16k", 0.077, 0.224, 0], ["Si", "4a", 0, 0, 0.25], ["Si", "8h", 0.1672, 0.6672, 0]], "relaxed_in": "r²SCAN", "starting_structure": "a measured one from the Crystallography Open Database"}, "values": {"unscreened_plasma_energy_of_free_electrons_eV": 3.43, "least_unscreened_plasma_energy_over_polarisations_eV": 3.29, "polarisation_of_plasmon_and_onset": "none, as they are those of the mean ε", "lowest_plasmon_eV": 22.69, "interband_onset_eV": null, "reflectance_percent": {"450 nm": 57, "550 nm": 52, "633 nm": 55, "650 nm": 55}, "permittivity_at_633_nm": {"ε1": 1.0, "ε2": 22}, "dip_in_reflectance": {"wavelength_nm": 540, "reflectance_percent": 52}, "interband_ε2": {"0.5 eV": 88, "0.75 eV": 81, "1 eV": 63, "1.25 eV": 47, "1.5 eV": 33, "2 eV": 22, "3 eV": 21, "5 eV": 12}, "colour_CIELAB": {"L*": 78, "a*": 2, "b*": -3, "C*": 4}, "sunlight_absorbed_by_an_opaque_piece_percent": 38, "daylight_through_a_10_nm_film_percent": 19, "width_of_hyperbolic_range_eV": 0.0, "absorption_of_a_small_sphere_in_water_um2_per_um3": {"400 to 700 nm": 11, "700 to 1350 nm": 3.8}, "mean_interband_ε2_from_800_to_2500_nm": 61}, "ground_state": {"method": "r²SCAN", "program": "dft", "energy_above_hull_meV_per_atom": 0, "magnetic_order": "none"}, "notes_on_the_results": {"notes": ["The free electrons' plasma energy is 3.43 eV (3.5 across c and 3.3 along c). The mean ε₁ first rises through zero at 0.50 eV, but with an ε₂ of 97 that is too damped to count as a plasmon. The lowest zero that is sharp, or has little loss, is the plasmon at 22.69 eV.", "Up to 8 eV, the mean ε₂ of the transitions between bands has a local peak of 11 at 6.9 eV. It is already over 1 at 0.3 eV, the lowest energy that is looked at, so no onset is given. A clear window, in which it stays under 1 just above the plasmon, is looked for only where the plasmon lies under 5 eV.", "At 633 nm, by axis, ε is 1.9 + 21i across c and −0.68 + 25i along c. Depending on the polarisation, it reflects 53% across c and 58% along c, a contrast of 5 points.", "The absorption of a small sphere of it in water has no strong, clear peak between 0.5 and 5 eV, but rises to 42 μm² per μm³ by 5 eV. The sphere's plasmon needs ε₁ near −3.5 and a small ε₂.", "From 4.47 eV to 6.00 eV, ε₁ is negative for one polarisation and positive for another, and that is the widest of several such stretches. But to count as hyperbolic it has to be larger in size than ε₂ in both, and no such range is 0.05 eV wide. Within that stretch it comes nearest at 4.87 eV, where ε is −2.0 + 12i across c and 1.8 + 11i along c."]}, "run_times": {"this_property": ["r²SCAN single point with independent-particle optics (16 atoms, 320 k-points, 121 empty bands): 40 min on 4 vCPUs (Intel Xeon 6975P-C)."]}}